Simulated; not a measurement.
{"property": "binding energies and charge levels of a defect pair", "host": "β-Si₃N₄", "formula": "Si3N4", "space_group": "P6_3/m", "defect": "C on a site of N next to Mg on a site of Si", "symbol": "C_N–Mg_Si", "method": "The defects' values and the gaps are calculated by DFT, and not measured. The main ones are the hybrid HSE06's, with PBE0's and r²SCAN's beside them where those were obtained. The program is the DFT code (and for some runs version 0.2.0), a plane-wave PAW code, at 420 eV, with one mean-value k-point in each supercell. In every functional the cell is held at r²SCAN's lattice, and the host's sites and the distances between them are r²SCAN's. At each charge r²SCAN relaxed many starts in the small cell (sites, bonds made or broken, spins and random moves), and the best of those in the main cell. HSE06 then relaxed the best few at the charges that might be stable, with further starts where a carrier might settle on one atom. PBE0, whose gap is wider, relaxed HSE06's lowest states again. Charged cells have Kumagai and Oba's correction (Phys. Rev. B 89, 195205), by our own code, with the static permittivity. Band edges are the perfect crystal's in the same functional, a hybrid's from a coarse mesh plus r²SCAN's change to a fine one, and they aren't shifted to the measured gap. As a check of the size, r²SCAN's lowest structures were relaxed again in the large cell. There is no spin–orbit coupling, dispersion term or vibrational energy. Each run's spin is collinear and fixed. Open shells with no net spin were tried only on dangling bonds in a covalent crystal, or where some moments had turned over by themselves. Holes on separate anions were mostly tried only with parallel spins, so their net spin is undecided.", "known_error": "Against 60 measured levels of pairs, most of them in Si and none a deep one in an oxide, this method's HSE06 missed by 0.09 eV on average and by at most 0.42, so close levels or spins may be in the wrong order, and 14 of the 60 came out metastable or at or beyond a band's edge. Against 18 measured binding energies HSE06 missed by 0.21 eV on average and by at most 0.74, nearly always binding too strongly. Other functionals' values weren't checked against measurements. Levels in wide-gap oxides and nitrides are probably less sure, since they move with the share of exact exchange. The large cell moved about 95% of r²SCAN's levels and bindings by 0.09 eV or less, though it tends to move a layered host's further. Searching 61 defects again, with three times the random moves, found a lower state in HSE06 for 5 of them, by 0.2 to 0.5 eV, and at 7 of 183 stable charges.", "definitions": "The two parts are nearest neighbours of their kinds of site, and an interstitial lies beside its partner or on an atom beside it. A binding energy is the separate parts' energy less the pair's, so it's positive where they attract. At a fixed charge the parts share it in the cheapest way that their counted states allow, which may leave a hole (h⁺) or an electron (e⁻) to the crystal. At a given Fermi level each has its own stable charge, and electrons come and go at that level. A neutral defect is the lowest of its neutral state and its charged ones with their carriers given to the crystal, at the band's edge or self-trapped. Each charge has the lowest sites, shape and spin that were found for it, so a level may join states on unlike sites. Levels are thermodynamic. Stable charges, structures and unlabelled values are HSE06's. A level at or just beyond an edge is of a localised state, and may lie inside the real gap, above all where HSE06's is too narrow. Another functional's values are for the same charges, from its own valence band, and may lie outside its own gap. They're left out where no such state was obtained in it, or its lowest isn't counted. A state isn't counted if a carrier has over 30% of its weight spread on the far half of the atoms, so shallow, hydrogen-like levels are missing, and such a donor or acceptor shows as charged across the gap. Nor is one in which the host breaks down at an extreme charge, by joining its anions with more holes than the parts bring or by further atoms leaving their sites, though most that have a milder charge's shape do count, as do most pairs with v_O at +2. Such states weren't searched in full. A state's energy is its cell's less the perfect cell's, with its electrons exchanged at the valence band's top and no reservoir for its atoms. Its nearest atoms are in Å from its middle. An atom's moment is the spin in its share of the cell, which can be a neighbour's dangling bond's. A small v is a vacancy.", "notes_with_values_in_HSE06_unless_they_name_another_method": ["Some of these results are doubtful; see the notes after them."], "band_gap_eV": {"HSE06": 5.78, "PBE0": 6.54, "r2SCAN": 4.99}, "binding_energies": {"at_fixed_charge": [{"reaction": "C_N(+1) + Mg_Si(0) + 2 h⁺ → C_N–Mg_Si(+3)", "doubt": "Undecided, since in HSE06 it would move by +1.5 eV with the rearranged states that aren't counted.", "binding_eV": {"HSE06": 1.48}}, {"reaction": "C_N(+1) + Mg_Si(0) + h⁺ → C_N–Mg_Si(+2)", "binding_eV": {"HSE06": 1.43}}, {"reaction": "C_N(+1) + Mg_Si(0) → C_N–Mg_Si(+1)", "binding_eV": {"HSE06": 1.13, "PBE0": 1.15, "r2SCAN": 0.67, "r2SCAN_in_the_large_cell": 0.74}}, {"reaction": "C_N(+1) + Mg_Si(-1) → C_N–Mg_Si(0)", "binding_eV": {"HSE06": 1.06, "PBE0": 1.06, "r2SCAN": 0.99, "r2SCAN_in_the_large_cell": 1.01}}, {"reaction": "C_N(0) + Mg_Si(-1) → C_N–Mg_Si(-1)", "binding_eV": {"HSE06": 0.59, "PBE0": 0.59, "r2SCAN": 0.23, "r2SCAN_in_the_large_cell": 0.24}}, {"reaction": "C_N(0) + Mg_Si(-2) → C_N–Mg_Si(-2)", "binding_eV": {"HSE06": -0.72, "PBE0": -0.72, "r2SCAN": -0.74, "r2SCAN_in_the_large_cell": -0.75}}, {"reaction": "C_N(-1) + Mg_Si(-2) → C_N–Mg_Si(-3)", "binding_eV": {"HSE06": -2.06, "PBE0": -2.06, "r2SCAN": -2.1, "r2SCAN_in_the_large_cell": -2.1}}], "by_fermi_level_in_HSE06": [{"fermi_level": "the valence band's top", "reaction": "C_N(+1) + Mg_Si(0) → C_N–Mg_Si(+3) + 2 e⁻", "doubt": "Undecided, since in HSE06 it would move by +1.5 eV with the rearranged states that aren't counted.", "binding_eV": {"HSE06": 1.48}}, {"fermi_level": "mid-gap", "reaction": "C_N(-1) + Mg_Si(-2) → C_N–Mg_Si(-2) + e⁻", "binding_eV": {"HSE06": -1.55}}, {"fermi_level": "the conduction band's bottom", "reaction": "C_N(-1) + Mg_Si(-2) → C_N–Mg_Si(-3)", "binding_eV": {"HSE06": -2.06}}], "between_neutral_defects_in_HSE06": {"binding_eV": {"HSE06": 1.64}, "with_their_carriers_in_the_crystal": []}, "further_apart_in_r2SCAN": {"charge": -3, "about": "Some pairings beyond nearest neighbours, on the nearest pair's kinds of site, each relaxed once at its spin, with no search. A negative energy means that it's bound more strongly.", "pairings": [{"sites_apart_Å": 3.11, "energy_above_the_nearest_pair_eV": {"r2SCAN": -1.23}}, {"sites_apart_Å": 3.3, "energy_above_the_nearest_pair_eV": {"r2SCAN": -1.23}}, {"sites_apart_Å": 3.38, "energy_above_the_nearest_pair_eV": {"r2SCAN": -1.17}}, {"sites_apart_Å": 3.58, "energy_above_the_nearest_pair_eV": {"r2SCAN": -1.16}}]}}, "stable_charges_in_HSE06": [3, 2, 1, 0, -1, -2, -3], "charge_transition_levels": [{"transition": "(+3/+2)", "above_valence_band_eV": {"HSE06": 0.05, "PBE0": 0.43}, "below_conduction_band_in_HSE06_eV": 5.73}, {"transition": "(+2/+1)", "above_valence_band_eV": {"HSE06": 0.29, "PBE0": 0.66, "r2SCAN": -0.44, "r2SCAN_in_the_large_cell": -0.47}, "below_conduction_band_in_HSE06_eV": 5.48}, {"transition": "(+1/0)", "above_valence_band_eV": {"HSE06": 0.61, "PBE0": 1.0, "r2SCAN": -0.04, "r2SCAN_in_the_large_cell": -0.02}, "below_conduction_band_in_HSE06_eV": 5.16}, {"transition": "(0/-1)", "above_valence_band_eV": {"HSE06": 1.59, "PBE0": 1.98, "r2SCAN": 1.06, "r2SCAN_in_the_large_cell": 1.08}, "below_conduction_band_in_HSE06_eV": 4.18}, {"transition": "(-1/-2)", "above_valence_band_eV": {"HSE06": 2.72, "PBE0": 3.09, "r2SCAN": 1.88, "r2SCAN_in_the_large_cell": 1.92}, "below_conduction_band_in_HSE06_eV": 3.06}, {"transition": "(-2/-3)", "above_valence_band_eV": {"HSE06": 3.4, "PBE0": 3.79, "r2SCAN": 2.87, "r2SCAN_in_the_large_cell": 2.86}, "below_conduction_band_in_HSE06_eV": 2.38}], "parts_alone": {"C_N": {"stable_charges_in_HSE06": [1, 0, -1], "charge_transition_levels": [{"transition": "(+1/0)", "above_valence_band_eV": {"HSE06": 1.13, "PBE0": 1.5, "r2SCAN": 0.3, "r2SCAN_in_the_large_cell": 0.31}, "below_conduction_band_in_HSE06_eV": 4.65}, {"transition": "(0/-1)", "above_valence_band_eV": {"HSE06": 2.06, "PBE0": 2.44, "r2SCAN": 1.51, "r2SCAN_in_the_large_cell": 1.52}, "below_conduction_band_in_HSE06_eV": 3.72}]}, "Mg_Si": {"stable_charges_in_HSE06": [0, -1, -2], "charge_transition_levels": [{"transition": "(0/-1)", "above_valence_band_eV": {"HSE06": 0.54, "PBE0": 0.91, "r2SCAN": 0.28, "r2SCAN_in_the_large_cell": 0.25}, "below_conduction_band_in_HSE06_eV": 5.24}, {"transition": "(-1/-2)", "above_valence_band_eV": {"HSE06": 1.41, "PBE0": 1.79, "r2SCAN": 0.91, "r2SCAN_in_the_large_cell": 0.92}, "below_conduction_band_in_HSE06_eV": 4.37}]}}, "states": [{"method": "HSE06", "charge": 4, "stable_for_fermi_levels_eV": null, "net_spin_μB": 1, "structure": "One C lies between the sites, with 2 N at 1.29 to 1.45 Å, 1 Si at 1.92 Å and 1 Mg at 2.30 Å. One Mg lies 0.97 Å from a 4-fold site of Si, with 4 N at 1.98 to 2.15 Å and 1 C at 2.30 Å. A 3-fold site of N is empty, 2.68 Å from the C and 1.32 Å from the Mg. Those two atoms are 2.30 Å apart. Of the host's other atoms, these have drawn together: Si–Si from 3.00 to 2.50 Å and N–Si from 3.11 to 1.90 Å. Of the host's other atoms, these have drawn apart: Si–N from 1.74 to 2.80 Å. Its largest moments, in μB, are 0.72 on N.", "energy_eV": {"HSE06": -1147.491}, "of_which_Kumagai_Oba_correction_eV": 3.155}, {"method": "HSE06", "charge": 3, "stable_for_fermi_levels_eV": [0.0, 0.05], "net_spin_μB": 0, "structure": "One C lies between the sites, with 2 N at 1.29 to 1.45 Å, 1 Si at 1.92 Å and 1 Mg at 2.29 Å. One Mg lies 0.94 Å from a 4-fold site of Si, with 4 N at 1.91 to 2.15 Å and 1 C at 2.29 Å. A 3-fold site of N is empty, 2.69 Å from the C and 1.38 Å from the Mg. Those two atoms are 2.29 Å apart. Of the host's other atoms, these have drawn together: Si–Si from 3.00 to 2.50 Å and N–Si from 3.11 to 1.90 Å. Of the host's other atoms, these have drawn apart: Si–N from 1.74 to 2.79 Å.", "energy_eV": {"HSE06": -1148.277}, "of_which_Kumagai_Oba_correction_eV": 1.767, "nearest_atoms": ["C 1.04 0.61 1.05", "Mg -0.88 -0.09 0.02", "N 0.99 0.69 -0.23", "N 0.24 -0.35 1.79", "N -1.76 1.56 0.37", "Si 2.04 1.90 2.06", "N -2.84 -0.90 0.35", "Si -0.22 0.69 -2.97", "Si 0.07 -3.18 -1.10"], "next_state_found": {"method": "HSE06", "higher_by_eV": {"HSE06": 0.1}, "net_spin_μB": 0, "structure": "One C lies 0.93 Å from a 4-fold site of Si, with 2 N at 1.33 to 1.39 Å and 1 Mg at 2.02 Å. One Mg lies between the sites, with 3 N at 1.94 to 2.48 Å and 1 C at 2.02 Å. A 3-fold site of N is empty, 1.96 Å from the C and 1.23 Å from the Mg. Those two atoms are 2.02 Å apart. Of the host's other atoms, these have drawn together: Si–Si from 3.00 to 2.50 Å and Si–N from 3.11 to 1.90 Å."}}, {"method": "HSE06", "charge": 2, "stable_for_fermi_levels_eV": [0.05, 0.29], "net_spin_μB": 1, "structure": "One Mg lies 0.91 Å from a 4-fold site of Si, with 4 N at 2.06 to 2.44 Å, 1 C at 2.10 Å and 2 Si at 2.39 to 2.67 Å. One C lies between the sites, with 3 N at 1.42 to 1.52 Å and 1 Mg at 2.10 Å. A 3-fold site of N is empty, 1.02 Å from the Mg and 2.92 Å from the C. Those two atoms are 2.10 Å apart. Its largest moments, in μB, are 0.63 on C and 0.11 on N.", "energy_eV": {"HSE06": -1148.228}, "of_which_Kumagai_Oba_correction_eV": 0.836, "nearest_atoms": ["Mg -0.32 0.40 0.00", "C 0.10 -1.66 0.00", "N 1.47 -1.26 0.00", "N -0.64 -1.21 -1.25", "N -0.64 -1.21 1.25", "Si 1.78 2.04 0.00", "Si -1.25 2.60 0.00", "N -2.42 1.27 -0.01"], "next_state_found": {"method": "HSE06", "higher_by_eV": {"HSE06": 0.4}, "net_spin_μB": 1, "structure": "One C lies between the sites, with 2 N at 1.48 to 1.53 Å and 1 Si at 2.01 Å. One Mg lies between the sites, with 4 N at 1.92 to 2.22 Å. A 4-fold site of Si is empty, 1.77 Å from the C and 1.33 Å from the Mg. A 3-fold site of N is empty, 1.45 Å from the C and 3.06 Å from the Mg. The two empty sites are 1.73 Å apart. Those two atoms are 2.88 Å apart. Its largest moments, in μB, are 0.68 on C."}}, {"method": "HSE06", "charge": 1, "stable_for_fermi_levels_eV": [0.29, 0.61], "net_spin_μB": 0, "structure": "One C lies 0.94 Å from a 3-fold site of N, with 1 N at 1.32 Å, 2 Si at 1.93 to 1.95 Å and 1 Mg at 2.41 Å. One Mg lies on a 4-fold site of Si, with 3 N at 1.90 to 1.92 Å and 1 C at 2.41 Å. Those two atoms are 2.41 Å apart. Of the host's other atoms, these have drawn apart: Si–N from 1.73 to 2.96 Å.", "energy_eV": {"HSE06": -1147.934}, "of_which_Kumagai_Oba_correction_eV": 0.213, "nearest_atoms": ["C 0.17 1.12 0.42", "Mg -0.17 -1.12 -0.42", "N 0.17 1.10 1.74", "N -1.05 -1.55 -2.05", "N 1.66 -1.72 -0.40", "N -1.02 -1.65 1.21", "Si 1.91 1.41 -0.34", "Si -1.48 1.85 -0.34", "Si -0.13 -1.73 2.55"], "next_state_found": {"method": "HSE06", "higher_by_eV": {"HSE06": 0.59}, "net_spin_μB": 2, "structure": "One C lies 0.88 Å from a 3-fold site of N, with 1 N at 1.53 Å, 2 Si at 1.91 Å and 1 Mg at 2.22 Å. One Mg lies on a 4-fold site of Si, with 3 N at 1.91 to 1.95 Å and 1 C at 2.22 Å. Those two atoms are 2.22 Å apart. Its largest moments, in μB, are 0.70 on N and 0.65 on C."}}, {"method": "HSE06", "charge": 0, "stable_for_fermi_levels_eV": [0.61, 1.59], "net_spin_μB": 1, "structure": "One Mg lies on a 4-fold site of Si, with 3 N at 1.90 to 1.92 Å and 1 C at 2.27 Å. One C lies 0.87 Å from a 3-fold site of N, with 1 N at 1.53 Å, 2 Si at 1.91 Å and 1 Mg at 2.27 Å. Those two atoms are 2.27 Å apart. Its largest moments, in μB, are 0.67 on C.", "energy_eV": {"HSE06": -1147.32}, "of_which_Kumagai_Oba_correction_eV": 0, "nearest_atoms": ["Mg -0.16 -1.03 -0.44", "C 0.16 1.03 0.44", "N 0.15 0.88 1.96", "N -1.05 -1.43 -2.07", "Si 1.85 1.52 -0.29", "Si -1.38 1.89 -0.30", "N -1.04 -1.47 1.21", "N 1.66 -1.62 -0.40"]}, {"method": "HSE06", "charge": -1, "stable_for_fermi_levels_eV": [1.59, 2.72], "net_spin_μB": 0, "structure": "One Mg lies on a 4-fold site of Si, with 3 N at 1.93 to 1.94 Å and 1 C at 2.11 Å. One C lies 0.78 Å from a 3-fold site of N, with 1 N at 1.63 Å, 2 Si at 1.82 to 1.84 Å and 1 Mg at 2.11 Å. Those two atoms are 2.11 Å apart.", "energy_eV": {"HSE06": -1145.726}, "of_which_Kumagai_Oba_correction_eV": 0.21, "nearest_atoms": ["Mg -0.15 -0.97 -0.39", "C 0.15 0.97 0.39", "N 0.12 0.83 2.02", "Si 1.76 1.52 -0.26", "Si -1.32 1.86 -0.25", "N -1.05 -1.45 -2.02", "N -1.04 -1.54 1.23", "N 1.64 -1.71 -0.38"], "next_state_found": {"method": "HSE06", "higher_by_eV": {"HSE06": 0.91}, "net_spin_μB": 2, "structure": "One C lies on a 3-fold site of N, with 2 Si at 1.80 Å and 1 Mg at 2.23 Å. One Mg lies 0.40 Å from a 4-fold site of Si, with 3 N at 1.90 to 1.91 Å and 1 C at 2.23 Å. Those two atoms are 2.23 Å apart. Its largest moments, in μB, are 1.47 on C."}}, {"method": "HSE06", "charge": -2, "stable_for_fermi_levels_eV": [2.72, 3.4], "net_spin_μB": 1, "structure": "One C lies on a 3-fold site of N, with 2 Si at 1.74 Å and 1 Mg at 2.03 Å. One Mg lies on a 4-fold site of Si, with 3 N at 1.93 to 1.95 Å and 1 C at 2.03 Å. Those two atoms are 2.03 Å apart. Its largest moments, in μB, are 0.76 on C.", "energy_eV": {"HSE06": -1143.006}, "of_which_Kumagai_Oba_correction_eV": 0.849, "nearest_atoms": ["C -0.12 1.01 0.00", "Mg 0.12 -1.01 0.00", "Si -0.12 1.91 1.50", "Si -0.11 1.90 -1.49", "N -1.73 -1.59 -0.01", "N 1.03 -1.37 -1.68", "N 1.03 -1.37 1.68"], "next_state_found": {"method": "HSE06", "higher_by_eV": {"HSE06": 0.1}, "net_spin_μB": 1, "structure": "One Mg lies on a 4-fold site of Si, with 3 N at 1.94 Å and 1 C at 2.02 Å. One C lies on a 3-fold site of N, with 2 Si at 1.74 Å and 1 Mg at 2.02 Å. Those two atoms are 2.02 Å apart. Its largest moments, in μB, are 0.72 on C."}}, {"method": "HSE06", "charge": -3, "stable_for_fermi_levels_eV": [3.4, 5.78], "net_spin_μB": 0, "structure": "One C lies 0.50 Å from a 3-fold site of N, with 3 Si at 1.75 to 1.89 Å and 1 Mg at 2.03 Å. One Mg lies on a 4-fold site of Si, with 3 N at 1.95 Å and 1 C at 2.03 Å. Those two atoms are 2.03 Å apart. Of the host's other atoms, these have drawn together: Si–Si from 3.00 to 2.50 Å. Of the host's other atoms, these have drawn apart: N–Si from 1.73 to 2.49 Å.", "energy_eV": {"HSE06": -1139.608}, "of_which_Kumagai_Oba_correction_eV": 1.84, "nearest_atoms": ["C -0.16 -0.56 -0.83", "Mg 0.16 0.56 0.83", "Si 0.16 0.58 -2.12", "Si 0.48 -2.18 -0.67", "Si -1.87 -1.34 -0.67", "N 0.25 -0.47 2.48", "N 1.74 1.70 0.81", "N -1.33 1.81 0.83"], "next_state_found": {"method": "HSE06", "higher_by_eV": {"HSE06": 0.46}, "net_spin_μB": 0, "structure": "One C lies on a 3-fold site of N, with 2 Si at 1.68 Å and 1 Mg at 1.96 Å. One Mg lies on a 4-fold site of Si, with 3 N at 1.95 to 1.96 Å and 1 C at 1.96 Å. Those two atoms are 1.96 Å apart."}}, {"method": "HSE06", "charge": -4, "stable_for_fermi_levels_eV": null, "net_spin_μB": 1, "structure": "One C lies 0.38 Å from a 3-fold site of N, with 3 Si at 1.74 to 1.86 Å and 1 Mg at 2.02 Å. One Mg lies on a 4-fold site of Si, with 3 N at 1.94 to 1.95 Å and 1 C at 2.02 Å. Those two atoms are 2.02 Å apart. Of the host's other atoms, these have drawn together: Si–Si from 3.00 to 2.50 Å. Of the host's other atoms, these have drawn apart: N–Si from 1.73 to 2.75 Å. Its largest moments, in μB, are 0.18 on Si.", "energy_eV": {"HSE06": -1132.875}, "of_which_Kumagai_Oba_correction_eV": 3.247}], "search": {"charges_tried": [-5, -4, -3, -2, -1, 0, 1, 2, 3, 4, 5], "r2SCAN_relaxations_in_the_small_cell": 609, "r2SCAN_relaxations_in_the_main_cell": 69, "HSE06_relaxations": 38}, "host_crystal": {"lattice": "relaxed in r²SCAN", "primitive_cell_Å": ["0.0000 0.0000 -2.9056", "3.8027 -6.5865 0.0000", "-7.6055 0.0000 0.0000"], "atoms_Å": ["Si -4.0126 -3.9121 -2.1792", "Si 0.2099 -2.6744 -0.7264", "Si 1.3817 -5.4311 -0.7264", "Si -5.1844 -1.1554 -2.1792", "Si -2.2112 -1.5190 -2.1792", "Si -1.5916 -5.0676 -0.7264", "N -3.8027 -2.1955 -2.1792", "N 0.0000 -4.3910 -0.7264", "N -2.4278 -4.6168 -2.1792", "N -1.3750 -1.9697 -0.7264", "N -4.8211 -4.4109 -0.7264", "N 1.0184 -2.1756 -2.1792", "N 1.4094 -6.3806 -2.1792", "N -5.2121 -0.2059 -0.7264"], "static_permittivity_in_r2SCAN_xx_yy_zz": [7.7, 7.7, 7.7], "supercells": {"small": {"atoms": 84, "nearest_image_Å": 9.6}, "main": {"atoms": 168, "nearest_image_Å": 13.2, "matrix": [[0, 2, 1], [0, 1, -1], [-4, -1, 0]], "k_point": [0.105, -0.188, -0.292]}, "large": {"atoms": 336, "nearest_image_Å": 16.3}}}, "notes_on_the_results": {"notes_with_values_in_HSE06_unless_they_name_another_method": ["C_N–Mg_Si(+3) is metastable: in r²SCAN the same atoms are 1.54 eV lower as another defect, which isn't counted and wasn't itself searched. There: One Si lies between the sites, with 4 N at 1.69 to 1.98 Å. One Mg lies 0.88 Å from a 3-fold site of N, with 5 N at 2.20 to 2.71 Å, 1 C at 2.37 Å and 2 Si at 2.47 to 2.66 Å. One C lies 0.74 Å from a 4-fold site of Si, with 3 N at 1.35 to 1.44 Å and 1 Mg at 2.37 Å. A 4-fold site of Si is empty, 1.26 Å from the Si, 1.48 Å from the Mg and 3.71 Å from the C.", "C_N–Mg_Si(+3) is metastable: in HSE06 the same atoms are 1.59 eV lower as another defect, which isn't counted and wasn't itself searched. There: One Si lies between the sites, with 4 N at 1.69 to 1.96 Å. One Mg lies 0.87 Å from a 3-fold site of N, with 5 N at 2.20 to 2.69 Å, 1 C at 2.37 Å and 2 Si at 2.47 to 2.66 Å. One C lies 0.75 Å from a 4-fold site of Si, with 3 N at 1.34 to 1.43 Å and 1 Mg at 2.37 Å. A 4-fold site of Si is empty, 1.26 Å from the Si, 1.47 Å from the Mg and 3.72 Å from the C.", "In r²SCAN, at some Fermi levels, the atoms of C_N–Mg_Si are lower as another defect of charge +3, which isn't counted. There: One Si lies between the sites, with 4 N at 1.69 to 1.98 Å. One Mg lies 0.88 Å from a 3-fold site of N, with 5 N at 2.20 to 2.71 Å, 1 C at 2.37 Å and 2 Si at 2.47 to 2.66 Å. One C lies 0.74 Å from a 4-fold site of Si, with 3 N at 1.35 to 1.44 Å and 1 Mg at 2.37 Å. A 4-fold site of Si is empty, 1.26 Å from the Si, 1.48 Å from the Mg and 3.71 Å from the C."]}, "run_times": ["search of many r²SCAN relaxations, four at a time, in the small cell, 15 runs (84 atoms): 572 to 1,976 s each on 16 vCPUs (AMD EPYC).", "r²SCAN relaxation, in the main cell, 74 runs: 46 to 323 s each on 8 vCPUs (AMD EPYC, Intel Xeon).", "HSE06 band edges, in the primitive cell (14 atoms): 13 s on 32 vCPUs (AMD EPYC).", "r²SCAN band edges, in the primitive cell, 2 runs (14 atoms): 4 to 16 s each on 32 vCPUs (AMD EPYC).", "HSE06 relaxation, in the main cell, 39 runs: 5 to 20 s each on one H100.", "r²SCAN relaxation, in the large cell: 35 s on 32 vCPUs (AMD EPYC).", "r²SCAN relaxation, in the large cell, 7 runs: 5 to 8 s each on one H100.", "PBE0 relaxation, in the main cell, 8 runs: 5 to 8 s each on one H100.", "PBE0 band edges, in the primitive cell (14 atoms): 11 s on 32 vCPUs (AMD EPYC)."]}